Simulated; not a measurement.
{"formula": "Hf2C", "space_group": "Pnma", "property": "Bader charges", "method": {"name": "r²SCAN, with Bader's analysis of the density", "program": "our DFT code", "known_error": "In our tests on over 100 crystals, our DFT code's and VASP's mean charges of an element differed by 0.01 e in the median, and by about 0.3 e at most, in perchlorates, where our DFT code's match a calculation with all the electrons."}, "notes": ["Sites are numbered by element in the order of the structure's list, and are given only where an element's atoms differ by 0.05 e or more.", "A Bader charge is not an oxidation state: in a salt it's usually smaller, and in an alloy it also counts how the atoms share the space.", "Our own script averages the atoms' charges, and gives any maximum of the density on a bond between two like atoms of a non-metal or metalloid to those atoms.", "Electrons between the atoms, as in an electride, count as an atom's unless the density has a maximum there.", "The values leave out spin–orbit coupling."], "structure": {"cell": {"a": 10.997, "b": 3.344, "c": 5.357}, "sites": [["Hf", "4c", 0.0273, 0.25, 0.242], ["Hf", "4c", 0.2193, 0.25, 0.8181], ["C", "4c", 0.3721, 0.25, 0.5345]], "relaxed_in": "r²SCAN", "starting_structure": "a calculated one from the Alexandria database"}, "values": {"mean_charges_e": {"Hf": 1.19, "C": -2.38}, "charges_of_unlike_sites_e": {"Hf1": 1.22, "Hf2": 1.16}, "mean_basin_volumes_Å3": {"Hf": 17.3, "C": 14.7}}, "ground_state": {"method": "r²SCAN", "program": "our DFT code", "energy_above_hull_meV_per_atom": 57, "magnetic_order": "none"}, "notes_on_the_results": {"notes": ["The remaining notes are on the crystal's structure and ground state.", "Another structure of this formula, one built by analogy with a form of Ti₂C, in space group Fd-3m, lies 49 meV per atom below the crystal."]}, "run_times": {"this_property": ["Our DFT code, r²SCAN single point with Bader charges (12 atoms, 462 k-points): 28 s on 16 vCPUs (Intel Xeon)."]}}